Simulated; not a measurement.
{"title": "Co-reactant's ligand exchange, on α-cristobalite SiO₂(101) with 4.9 single silanols per nm²: first SiHCl₃ binds at O–H and loses Cl as HCl; then H₂O replaces the grafted group's Cl with OH, releasing HCl; and in this step H₂O replaces the grafted group's Cl with OH, releasing HCl", "sort": "co-reactant's ligand exchange", "process": "Steps of this sort occur in a co-reactant's half-cycle of atomic layer deposition. These molecules and this surface are one of many combinations that were calculated for comparison, and need not be a working process.", "equation": "O–SiHCl(OH)* + H₂O → O–SiH(OH)₂* + HCl", "notation": "A star marks what is bound to the surface. The atoms before a grafted atom count the surface's hydrogens that its ligands have taken, and it may be bonded to more.", "surface": "α-cristobalite SiO₂(101) with 4.9 single silanols per nm², carrying the product of O–H* + SiHCl₃ → O–SiHCl₂* + HCl, and then of O–SiHCl₂* + H₂O → O–SiHCl(OH)* + HCl. Its Si atom is bonded to one O of the face's own", "molecules": ["SiHCl₃, trichlorosilane (TCS)", "H₂O, water", "HCl, hydrogen chloride"], "series": [{"series": "on α-cristobalite SiO₂(101) with 4.9 single silanols per nm²: first SiHL₃ binds at O–H and loses L as HL; then H₂O replaces the grafted group's L with OH, releasing HL; and in this step H₂O replaces the grafted group's L with OH, releasing HL", "what_changes": "the ligand L", "here": "Cl"}, {"series": "on α-cristobalite SiO₂(101) with 4.9 single silanols per nm²: first a precursor of Si binds at O–H and loses Cl as HCl; then H₂O replaces the grafted group's Cl with OH, releasing HCl; and in this step H₂O replaces the grafted group's Cl with OH, releasing HCl", "what_changes": "the rest of the precursor", "here": "SiHCl₃"}, {"series": "on α-cristobalite SiO₂(101) with 4.9 single silanols per nm²: H₂O replaces one Cl of grafted SiHCl₃ after another", "what_changes": "the number of ligands already replaced", "here": 1}], "method": {"slab": "The slab was cut from the bulk crystal, with two sheets of tetrahedra. Its lowest layers are held at the bulk's places, and their cut bonds are capped with H. Its top was annealed with the learned potential PET-MAD-S 1.6, and r²SCAN+rVV10 then chose among several forms. The cell has r²SCAN+rVV10's own lattice constants. For this record DFT relaxed all but the 40 held atoms of the slab's 116 (Si₃₃H₁₇O₆₅Cl), in a periodic cell of 12.86 by 12.86 Å at 99° (1.63 nm²) that is 25 Å high. Any DFT that went into making the slab beforehand, as for its lattice constants, was done in our DFT code, another plane-wave PAW code.", "dft": "Plane-wave PAW DFT in VASP 6.6.1, with a cutoff of 500 eV, the Γ point alone, Gaussian smearing of 0.01 eV and a dipole correction. Each gas is one molecule in a box, at the same cutoff. The PAW datasets are VASP's Cl_h, H_GW, O_GW_new and Si, whose projectors are applied in real space on slabs. Structures were converged on r²SCAN+rVV10's own forces, to 0.03 eV/Å unless a doubt says otherwise, by our optimiser, in which a learned potential only chooses the next point. Each energy is then a single point from a fresh start, with its total moment held at a whole number. Where a closed shell on a slab had orbitals that polarise easily, or a narrow gap, a start with opposed moments was tried too, and a triplet if that won, if the gap was narrow or, in r²SCAN+rVV10, if one atom had filled and empty levels close together. A molecule with a small gap was tried at other total moments. Other methods began from r²SCAN+rVV10's moments, and on a slab kept an open shell's total. The lowest state is given, and that search can miss a lower one. The values in HSE06-D3(BJ), rev-vdW-DF2 and RPBE are such single points on r²SCAN+rVV10's structures, and not those methods' own minima or saddles. RPBE has no dispersion term, so can put a state that dispersion binds, as it does a large adsorbed molecule, far too high. Short launches in RPBE start each run, seed its spins, and print the charges of r²SCAN+rVV10's orbitals, which they then hold still. Their energies and forces, of which VASP can warn, aren't used.", "search": "Paths were searched with the potential PET-MAD (PET-MAD-S 1.6, learned from r²SCAN without spin), with D3(BJ) added. From 3 choices of reacting atoms it relaxed 224 poses with the bonds half made, tried to climb from 35 of them to saddles, and drove the bonds from 20 other starts, and found 26 paths, repeats included. The choices were of these sorts: at the grafted Si, with the molecule's hydrogen going straight to the Cl; at the grafted Si, with the molecule's proton passed on by an OH bonded to one Si. A second learned potential made 171 further searches for saddles and relaxed 200 poses of the adsorbed gas. The path that is given began as the second potential's proposal. 2 of the lowest paths were then tried in DFT. The record gives one that runs downhill from the gas if there is one, and otherwise the lowest, preferring those without side reactions. Each saddle has a negative curvature in DFT, and was followed down on both sides. A lower path, or another reaction altogether, may exist. Any barrier between the gas and the path's start wasn't searched for in DFT.", "clusters": "A value “on a cluster” is the slab's in HSE06-D3(BJ), plus the named method's less HSE06-D3(BJ)'s on H5ClO3Si, which is cut from each structure around the reacting atoms, with H on its 1 cut bonds. A gas is its own cluster. Those runs are PySCF's, all-electron and scalar-relativistic (X2C), with density fitting and no counterpoise correction. The functionals are in x2c-TZVPPall with added diffuse functions, and the VV10 and rVV10 terms are evaluated on densities that were converged without them. CCSD(T) is on restricted Hartree–Fock orbitals in x2c-TZVPPall, with a frozen core, and without the empty natural orbitals that MP2 and HSE06 hardly fill. MP2 adds those orbitals and the step to x2c-QZVPPall with diffuse functions, without extrapolating. Whatever the cluster leaves out, such as most of a molecule's binding by dispersion, stays the hybrid's. As a test of the cut, the change from r²SCAN+rVV10 to HSE06-D3(BJ) in the barrier differs by 0.05 eV between cluster and slab, or 5% of that value. In six other cases, ωB97M-V's values on a cluster lay a mean 0.07 eV (6%) from its values on the whole slab in our DFT code, mostly binding more, and 0.19 eV (25%) for one adsorption.", "zero_point_terms": "They are harmonic, from the vibrations of 9 atoms at and around the reacting bonds, with all the others held. Each is for r²SCAN+rVV10's own states, and needn't suit a method whose value is between others. DFT's are from central differences of 0.03 Å, which soften the turning of an X–H, so that a free H₂'s or HF's reads up to about 200i cm⁻¹. "}, "known_errors": ["This sort of step missed our check against measurements. Against 4 measured apparent activation energies, of silanes with silica's OH and of water with Al–CH₃, with zero-point terms added, r²SCAN+rVV10 was off by 0.27 eV on average (31% of their mean size), and too low in 2. On the same structures the error was 0.26 eV (30%) in HSE06-D3(BJ), 0.28 eV (33%) in rev-vdW-DF2, 0.48 eV (56%) in RPBE. Of 5 differences over 0.3 eV between those cases, r²SCAN+rVV10 had the right sign in 3, and was off by 0.45 eV (55%) on average. One reference was measured in supercritical CO₂, and one is our slope through two measured rates. No barrier of a metal precursor, or on a nitride, was checked. As a rough test of energies, one molecule's ligand exchanges in r²SCAN+rVV10 released this share of a whole cycle's measured heat, which includes the film's condensation: 72% for Al₂O₃. These checks, and any counts of repeated searches, are from calculations in our DFT code, another code. On our DFT code's structures for 81 cases, VASP's barriers and energies differed from that code's by a mean 0.016 eV in r²SCAN+rVV10 (1.4% of their mean size), by 0.009 eV or less in HSE06-D3(BJ) and RPBE (under 1%), and by 0.031 eV in rev-vdW-DF2 (3%). In the 38 quickest of 64 cases that were repeated whole, r²SCAN+rVV10's values differed by a median 0.013 eV (1%). But three of those searches ended with another path or site, and had values up to fourfold, or 1.5 eV, apart.", "In 97 random steps of this kind, searched with one potential, a second search with twice the tries found a path more than 0.1 eV lower, or one with no barrier, in 16, where barriers averaged 0.9 eV. Three slower ones hadn't ended, and neither search can find a mechanism that wasn't among its routes.", "In our DFT code, a finer k-mesh moved barriers and reaction energies by under 0.01 eV on average (under 1%), and by 0.17 eV at most.", "Energies are electronic ones, extrapolated to no smearing, with no zero-point, thermal or entropy terms and no spin–orbit coupling. They hold for this slab and coverage, and the slab's size wasn't varied for this case."], "doubts": ["Some of these results are doubtful; see the notes after them."], "reacting_bonds": {"site_and_mechanism": "at the grafted Si, with the molecule's hydrogen going straight to the Cl", "bonds_to_form": ["H118–Cl113", "Si111–O117"], "bonds_to_break": ["O117–H118", "Si111–Cl113"]}, "outcome": "Two saddles were found on the path.", "values": [{"quantity": "barrier", "definition": "The energy of saddle 1 less that of the adsorbed complex. It's the path's largest rise from a minimum to a later saddle. The path itself starts 0.81 eV above the latter, and no barrier between those two was calculated. In CCSD(T) on a cluster and RPBE, another of the path's saddles or minima gives a larger value, which is the one given.", "eV": {"r²SCAN+rVV10": 1.02, "CCSD(T) on a cluster": 1.12, "HSE06-D3(BJ)": 1.04, "rev-vdW-DF2": 1.02, "RPBE": 1.15, "ωB97M-V on a cluster": 1.01}, "agreement": "The slab's 3 methods with dispersion span 0.02 eV, or 2% of r²SCAN+rVV10's value.", "zero_point_term_to_add_eV": {"r²SCAN+rVV10": 0.03}}, {"quantity": "saddle's energy from the gas", "definition": "The energy of saddle 1 less that of the reactants apart. It's negative where the saddle lies below the gas's level. In CCSD(T) on a cluster and RPBE, another of the path's saddles or minima gives a larger value, which is the one given.", "eV": {"r²SCAN+rVV10": 0.24, "CCSD(T) on a cluster": 0.38, "HSE06-D3(BJ)": 0.28, "rev-vdW-DF2": 0.31, "RPBE": 0.78, "ωB97M-V on a cluster": 0.26}, "agreement": "The slab's 3 methods with dispersion agree on the sign, and span 0.07 eV, or 29% of r²SCAN+rVV10's value. RPBE, without dispersion, has the same sign as r²SCAN+rVV10.", "zero_point_term_to_add_eV": {"r²SCAN+rVV10": 0.14}}, {"quantity": "reverse barrier", "definition": "The energy of saddle 1 less that of the path's end. It's the largest such rise on the way back from the path's end. In CCSD(T) on a cluster and RPBE, another of the path's saddles or minima gives a larger value, which is the one given.", "eV": {"r²SCAN+rVV10": 0.69, "CCSD(T) on a cluster": 0.82, "HSE06-D3(BJ)": 0.7, "rev-vdW-DF2": 0.67, "RPBE": 0.88, "ωB97M-V on a cluster": 0.69}, "agreement": "The slab's 3 methods with dispersion span 0.03 eV, or 4% of r²SCAN+rVV10's value.", "zero_point_term_to_add_eV": {"r²SCAN+rVV10": 0.13}}, {"quantity": "adsorption energy", "definition": "The energy of the adsorbed complex less that of the reactants apart. It's negative where the gas binds, before it reacts. Only places near the reacting sites were searched.", "eV": {"r²SCAN+rVV10": -0.77, "CCSD(T) on a cluster": -0.75, "HSE06-D3(BJ)": -0.76, "rev-vdW-DF2": -0.72, "RPBE": -0.38, "ωB97M-V on a cluster": -0.75}, "agreement": "The slab's 3 methods with dispersion agree on the sign, and span 0.05 eV, or 6% of r²SCAN+rVV10's value. RPBE, without dispersion, has the same sign as r²SCAN+rVV10.", "zero_point_term_to_add_eV": {"r²SCAN+rVV10": 0.11}}, {"quantity": "reaction energy", "definition": "The energy of the products apart less that of the reactants apart. It's negative where the step releases energy. The surface after was relaxed from this path's end, and may not be in its lowest form.", "eV": {"r²SCAN+rVV10": 0.02, "CCSD(T) on a cluster": -0.06, "HSE06-D3(BJ)": 0.03, "rev-vdW-DF2": 0.06, "RPBE": -0.01, "ωB97M-V on a cluster": -0.03}, "agreement": "The slab's 3 methods with dispersion agree on the sign, and span 0.04 eV.", "zero_point_term_to_add_eV": {"r²SCAN+rVV10": -0.04}}, {"quantity": "reaction energy to the lowest product found", "definition": "The same equation's energy, to the lowest product of a separate search over sites and conformers, which a learned potential proposed and DFT relaxed. No path to that product was calculated. This case's series take this value. Its route or site, before it relaxed: at the grafted Si, with the molecule's hydrogen going straight to the Cl. In it Si111 is bonded to H112, O104, O117 and O114; O117 is bonded to H119 and Si111.", "eV": {"r²SCAN+rVV10": -0.22, "HSE06-D3(BJ)": -0.16, "rev-vdW-DF2": -0.18, "RPBE": -0.05}, "agreement": "The slab's 3 methods with dispersion agree on the sign, and span 0.06 eV, or 27% of r²SCAN+rVV10's value. RPBE, without dispersion, has the same sign as r²SCAN+rVV10."}, {"quantity": "reaction energy before anything leaves", "definition": "The energy of the path's end less that of the reactants apart.", "eV": {"r²SCAN+rVV10": -0.44, "CCSD(T) on a cluster": -0.44, "HSE06-D3(BJ)": -0.42, "rev-vdW-DF2": -0.37, "RPBE": -0.11, "ωB97M-V on a cluster": -0.43}, "agreement": "The slab's 3 methods with dispersion agree on the sign, and span 0.07 eV, or 16% of r²SCAN+rVV10's value. RPBE, without dispersion, has the same sign as r²SCAN+rVV10.", "zero_point_term_to_add_eV": {"r²SCAN+rVV10": 0.01}}, {"quantity": "desorption energy of what leaves", "definition": "The energy of the products apart less that of the path's end. It includes the surface's relaxation afterwards, and no barrier to it was searched for.", "eV": {"r²SCAN+rVV10": 0.46, "CCSD(T) on a cluster": 0.39, "HSE06-D3(BJ)": 0.44, "rev-vdW-DF2": 0.43, "RPBE": 0.09, "ωB97M-V on a cluster": 0.4}, "agreement": "The slab's 3 methods with dispersion agree on the sign, and span 0.03 eV, or 7% of r²SCAN+rVV10's value. RPBE, without dispersion, has the same sign as r²SCAN+rVV10.", "zero_point_term_to_add_eV": {"r²SCAN+rVV10": -0.05}}], "rate_constants": {"about": "log₁₀ of rates in s⁻¹ over one saddle at one site, by harmonic transition-state theory. Each takes its method's energies, and r²SCAN+rVV10's quantum vibrations of the atoms that the zero-point terms cover, with those under 50 cm⁻¹ raised to that. The spread is that of the methods with dispersion. It isn't the whole error, since tunnelling, other paths, anharmonic motion and the other atoms' entropy are left out. None is given where a barrier is too low for the theory, or from a molecule that the method binds by under 3kT. They haven't been checked against measurements, and aren't rates of growth or etching.", "tables": [{"of": "From the gas over saddle 1. It's for a free site and an ideal gas at 1 Torr, and holds while adsorbed molecules mostly desorb again. None is given where they would mostly fill the site. In CCSD(T) on a cluster and RPBE another saddle or minimum gives a larger rise, so there the step is probably slower.", "rates": [{"celsius": 100, "log10_per_second": {"r²SCAN+rVV10": -3.6, "CCSD(T) on a cluster": -4.9, "HSE06-D3(BJ)": -4.0, "rev-vdW-DF2": -4.4, "RPBE": -8.6, "ωB97M-V on a cluster": -3.8}, "spread_in_decades": 1.3}, {"celsius": 200, "log10_per_second": {"r²SCAN+rVV10": -2.6, "CCSD(T) on a cluster": -3.6, "HSE06-D3(BJ)": -3.0, "rev-vdW-DF2": -3.3, "RPBE": -6.6, "ωB97M-V on a cluster": -2.8}, "spread_in_decades": 1.0}, {"celsius": 300, "log10_per_second": {"r²SCAN+rVV10": -2.0, "CCSD(T) on a cluster": -2.8, "HSE06-D3(BJ)": -2.3, "rev-vdW-DF2": -2.5, "RPBE": -5.3, "ωB97M-V on a cluster": -2.1}, "spread_in_decades": 0.8}, {"celsius": 400, "log10_per_second": {"r²SCAN+rVV10": -1.5, "CCSD(T) on a cluster": -2.2, "HSE06-D3(BJ)": -1.8, "rev-vdW-DF2": -2.0, "RPBE": -4.3, "ωB97M-V on a cluster": -1.6}, "spread_in_decades": 0.7}]}, {"of": "From the adsorbed complex over saddle 1. The molecule can desorb instead, so this doesn't rank gases by how readily they react. In CCSD(T) on a cluster and RPBE another saddle or minimum gives a larger rise, so there the step is probably slower.", "rates": [{"celsius": 100, "log10_per_second": {"r²SCAN+rVV10": -2.2, "CCSD(T) on a cluster": -3.1, "HSE06-D3(BJ)": -2.5, "rev-vdW-DF2": -2.3, "RPBE": -1.9, "ωB97M-V on a cluster": -2.1}, "spread_in_decades": 1.0}, {"celsius": 200, "log10_per_second": {"r²SCAN+rVV10": 0.7, "CCSD(T) on a cluster": 0.0, "HSE06-D3(BJ)": 0.5, "rev-vdW-DF2": 0.7, "RPBE": 1.0, "ωB97M-V on a cluster": 0.8}, "spread_in_decades": 0.8}, {"celsius": 300, "log10_per_second": {"r²SCAN+rVV10": 2.6, "CCSD(T) on a cluster": 2.0, "HSE06-D3(BJ)": 2.5, "rev-vdW-DF2": 2.6, "RPBE": 2.8, "ωB97M-V on a cluster": 2.7}, "spread_in_decades": 0.7}, {"celsius": 400, "log10_per_second": {"r²SCAN+rVV10": 4.0, "CCSD(T) on a cluster": 3.5, "HSE06-D3(BJ)": 3.8, "rev-vdW-DF2": 3.9, "RPBE": 4.1, "ωB97M-V on a cluster": 4.0}, "spread_in_decades": 0.5}]}, {"of": "Backwards from the path's end over saddle 1. The molecule can desorb instead, so this doesn't rank gases by how readily they react. In CCSD(T) on a cluster and RPBE another saddle or minimum gives a larger rise, so there the step is probably slower.", "rates": [{"celsius": 100, "log10_per_second": {"r²SCAN+rVV10": 0.3, "CCSD(T) on a cluster": -1.0, "HSE06-D3(BJ)": 0.2, "rev-vdW-DF2": 0.5, "RPBE": null, "ωB97M-V on a cluster": 0.3}, "spread_in_decades": 1.5}, {"celsius": 200, "log10_per_second": {"r²SCAN+rVV10": 2.6, "CCSD(T) on a cluster": 1.5, "HSE06-D3(BJ)": 2.5, "rev-vdW-DF2": 2.7, "RPBE": null, "ωB97M-V on a cluster": 2.5}, "spread_in_decades": 1.2}, {"celsius": 300, "log10_per_second": {"r²SCAN+rVV10": 4.0, "CCSD(T) on a cluster": 3.2, "HSE06-D3(BJ)": 3.9, "rev-vdW-DF2": 4.1, "RPBE": null, "ωB97M-V on a cluster": 4.0}, "spread_in_decades": 0.9}, {"celsius": 400, "log10_per_second": {"r²SCAN+rVV10": 5.0, "CCSD(T) on a cluster": 4.3, "HSE06-D3(BJ)": 5.0, "rev-vdW-DF2": 5.1, "RPBE": null, "ωB97M-V on a cluster": 5.0}, "spread_in_decades": 0.8}]}]}, "notes": ["DFT's first path began with a bond already parted or formed, and the way there raised its top to +0.36 eV from the reactants apart in r²SCAN+rVV10. It then tried the proposed paths that start whole and whose saddles lay below that. This record gives the second path. The first's last energy is -0.20 eV.", "HSE06-D3(BJ)'s exact exchange is on VASP's coarser grid (PRECFOCK = Fast). "], "states": {"about": "All of these are r²SCAN+rVV10's, unless a key names another method. An atom's number is its place in the cell, and a bonded neighbour is any atom within about 1.3 times the sum of the covalent radii, which at a saddle can be a mere contact. Energies count from the surface before the step, with any arriving gas far away. An imaginary wavenumber is from DFT's curvature along a direction that the optimiser's model gave, so its size is roughly a lower limit. Stiff vibrations are the harmonic ones above 1300 cm⁻¹, of the atoms around the reacting bonds alone. A slab's gap and edges are those of the whole thin slab at its k-points, surface states and underside included, so they aren't the material's own. Where a molecule has no bound empty level, its LUMO is a state of its box. The dipole is the whole cell's, and is positive where its positive end is on top. Bader's charges are from VASP's smooth valence density, in basins that critic2 found, and in tests lay up to 0.23 e from those of our DFT code (about 6% of Si's, and 10% of H's). ", "in_order": [{"state": "the surface before the step", "is": "a minimum", "lengths_Å": {"Si111–Cl113": 2.05}, "stiff_vibrations_per_cm": [2303, 3540], "bonded_neighbours_Å": {"Si111": "H112 1.47, O104 1.61, O114 1.63, Cl113 2.05", "Cl113": "Si111 2.05"}, "bader_charges_e": {"Si111": 3.01, "Cl113": -0.76}, "gap_eV": {"r²SCAN+rVV10": 6.65, "HSE06-D3(BJ)": 7.73}, "band_edges_from_the_vacuum_eV": {"r²SCAN+rVV10": {"highest_filled": -8.2, "lowest_empty": -1.55}, "HSE06-D3(BJ)": {"highest_filled": -9.09, "lowest_empty": -1.36}}, "dipole_e_Å": -0.1}, {"state": "the arriving gas", "is": "a molecule of H₂O", "lengths_Å": {"O117–H118": 0.96}, "stiff_vibrations_per_cm": [1629, 3778, 3882], "bonded_neighbours_Å": {"O117": "H118 0.96, H119 0.96", "H118": "O117 0.96"}, "bader_charges_e": {"O117": -1.25, "H118": 0.62}, "homo_lumo_gap_eV": {"r²SCAN+rVV10": 7.19, "HSE06-D3(BJ)": 7.95}}, {"state": "the adsorbed complex", "is": "a minimum off the path, the lowest that was found with the gas whole, which may lie at another site", "energy_eV": -0.77, "lengths_Å": {"O117–H118": 0.99, "H118–O98": 1.75, "O117–H108": 1.76}, "stiff_vibrations_per_cm": [1664, 2300, 3355, 3497, 3828], "bonded_neighbours_Å": {"O98": "H101 0.98, Si74 1.63", "H108": "O105 0.98", "O117": "H119 0.96, H118 0.99", "H118": "O117 0.99"}, "bader_charges_e": {"O98": -1.49, "H108": 0.7, "O117": -1.33, "H118": 0.69, "sum over the atoms from the gas": 0.02}, "gap_eV": {"r²SCAN+rVV10": 6.48, "HSE06-D3(BJ)": 7.55}, "dipole_e_Å": 0.12}, {"state": "the path's start", "is": "a minimum", "energy_eV": 0.04, "lengths_Å": {"H118–Cl113": 3.28, "Si111–O117": 3.13, "O117–H118": 0.96, "Si111–Cl113": 2.03}}, {"state": "saddle 1", "is": "a saddle", "energy_eV": 0.24, "lengths_Å": {"H118–Cl113": 2.56, "Si111–O117": 1.88, "O117–H118": 0.97, "Si111–Cl113": 2.18}, "angles_deg": {"O117–H118–Cl113": 86, "Si111–Cl113–H118": 64, "H118–O117–Si111": 122, "Cl113–Si111–O117": 82}, "stiff_vibrations_per_cm": [1636, 2169, 3122, 3695, 3815], "bonded_neighbours_Å": {"Si111": "H112 1.48, O104 1.64, O114 1.71, O117 1.88, Cl113 2.18", "Cl113": "Si111 2.18", "O117": "H118 0.97, H119 1.00, Si111 1.88", "H118": "O117 0.97"}, "bader_charges_e": {"Si111": 3.04, "Cl113": -0.78, "O117": -1.44, "H118": 0.72}, "gap_eV": {"r²SCAN+rVV10": 5.37, "HSE06-D3(BJ)": 6.1}, "dipole_e_Å": -0.14}, {"state": "intermediate 1", "is": "a minimum", "energy_eV": 0.15, "lengths_Å": {"H118–Cl113": 2.47, "Si111–O117": 1.78, "O117–H118": 0.99, "Si111–Cl113": 2.3}}, {"state": "saddle 2", "is": "a saddle", "energy_eV": 0.22, "lengths_Å": {"H118–Cl113": 2.07, "Si111–O117": 1.75, "O117–H118": 1.0, "Si111–Cl113": 2.64}, "angles_deg": {"O117–H118–Cl113": 121, "Si111–Cl113–H118": 56, "H118–O117–Si111": 109, "Cl113–Si111–O117": 74}, "stiff_vibrations_per_cm": [1516, 2354, 2902, 3151, 3717], "bonded_neighbours_Å": {"Si111": "H112 1.45, O104 1.62, O114 1.69, O117 1.75, Cl113 2.64", "Cl113": "Si111 2.64", "O117": "H118 1.00, H119 1.01, Si111 1.75", "H118": "O117 1.00"}, "bader_charges_e": {"Si111": 3.02, "Cl113": -0.77, "O117": -1.47, "H118": 0.73}, "gap_eV": {"r²SCAN+rVV10": 4.96, "HSE06-D3(BJ)": 5.7}, "dipole_e_Å": -0.13}, {"state": "the path's end", "is": "a minimum", "energy_eV": -0.44, "lengths_Å": {"H118–Cl113": 1.32, "Si111–O117": 1.64, "O117–H118": 1.79, "Si111–Cl113": 3.82}, "stiff_vibrations_per_cm": [2319, 2442, 3655, 3665], "bonded_neighbours_Å": {"Si111": "H112 1.46, O104 1.62, O117 1.64, O114 1.64", "Cl113": "H118 1.32", "O117": "H119 0.97, Si111 1.64", "H118": "Cl113 1.32"}, "bader_charges_e": {"Si111": 3.08, "Cl113": -0.45, "O117": -1.46, "H118": 0.42}, "gap_eV": {"r²SCAN+rVV10": 6.58, "HSE06-D3(BJ)": 7.39}, "dipole_e_Å": -0.04}, {"state": "the surface after the step", "is": "a minimum", "lengths_Å": {"Si111–O117": 1.61}, "stiff_vibrations_per_cm": [2306, 3647, 3728], "bonded_neighbours_Å": {"Si111": "H112 1.47, O117 1.61, O104 1.63, O114 1.65", "O117": "H119 0.97, Si111 1.61"}, "bader_charges_e": {"Si111": 3.09, "O117": -1.48}, "gap_eV": {"r²SCAN+rVV10": 6.42, "HSE06-D3(BJ)": 7.41}, "band_edges_from_the_vacuum_eV": {"r²SCAN+rVV10": {"highest_filled": -8.0, "lowest_empty": -1.58}, "HSE06-D3(BJ)": {"highest_filled": -8.89, "lowest_empty": -1.48}}, "dipole_e_Å": -0.03}, {"state": "the leaving gas", "is": "a molecule of HCl", "lengths_Å": {"H118–Cl113": 1.28}, "stiff_vibrations_per_cm": [2974], "bonded_neighbours_Å": {"Cl113": "H118 1.28", "H118": "Cl113 1.28"}, "bader_charges_e": {"Cl113": -0.29, "H118": 0.29}, "homo_lumo_gap_eV": {"r²SCAN+rVV10": 7.8, "HSE06-D3(BJ)": 8.31}}]}, "structures": {"about": "Positions in Å of the reacting groups and the atoms that hold them, with the vacuum along +z. The slab is periodic in its plane, so two bonded atoms may be printed a cell apart. The minima and saddles are r²SCAN+rVV10's.", "the path's start": "O104 5.02 11.77 14.33; Si111 4.83 10.72 15.53; H112 5.98 9.80 15.54; Cl113 4.88 11.66 17.33; O114 3.45 9.85 15.33; O117 2.41 12.69 15.80; H118 2.64 13.61 15.95; H119 1.83 12.72 15.04", "saddle 1": "O104 4.90 11.64 14.23; Si111 4.21 11.70 15.72; H112 5.14 10.99 16.63; Cl113 4.88 13.61 16.53; O114 3.05 10.45 15.72; O117 2.67 12.71 15.32; H118 2.70 13.67 15.18; H119 2.02 12.29 14.69", "saddle 2": "O104 4.98 11.60 14.22; Si111 4.10 11.78 15.56; H112 4.75 11.87 16.86; Cl113 4.76 14.34 15.48; O114 3.26 10.32 15.56; O117 2.60 12.68 15.41; H118 2.82 13.64 15.27; H119 1.94 12.29 14.75", "the path's end": "O104 5.03 11.59 14.23; Si111 4.09 11.49 15.54; H112 4.92 11.52 16.75; Cl113 4.99 15.20 15.73; O114 3.20 10.11 15.43; O117 3.08 12.78 15.65; H118 4.04 14.29 15.65; H119 2.39 12.93 15.00"}, "notes_on_the_results": {"doubts": ["The path's start lies 0.81 eV above the adsorbed complex. No path up to it was converged, so a higher saddle may lie there. Or a much easier way may start from that complex."]}, "run_times": ["search for the lowest product with the learned potential PET-MAD and D3(BJ), 3 runs (117 to 119 atoms): 518 to 663 s each on 16 vCPUs (AMD EPYC).", "first guesses at the step's saddles with the learned potential PET-MAD and D3(BJ), 3 runs (117 to 119 atoms): 371 to 794 s each on 16 vCPUs (AMD EPYC, Intel Xeon).", "relaxations with a learned potential, and not DFT, 4 runs (115 to 119 atoms): 37 to 39 s each on one shared H100.", "checks of the proposed structures with the learned potential PET-MAD and D3(BJ), 4 runs (117 to 119 atoms): 44 to 1,131 s each on 8 vCPUs (AMD EPYC).", "search for the step's paths with the learned potential PET-MAD and D3(BJ) (119 atoms): 5,815 s on 16 vCPUs (AMD EPYC).", "searches for saddles and their ends with a learned potential, and not DFT, 3 runs (119 atoms): 40 to 302 s each on one shared H100.", "single points of a molecule or a capped cluster in HSE06-D3(BJ), ωB97M-V, r²SCAN+rVV10, in a triple-zeta basis, in PySCF, 8 runs (2 to 10 atoms): 9 to 56 s each on 8 vCPUs (AMD EPYC, Intel Xeon).", "CCSD(T) of a molecule or a capped cluster in a triple-zeta basis, with MP2 in a quadruple-zeta one, in PySCF, 8 runs (2 to 10 atoms): 7 to 57 s each on 8 vCPUs (AMD EPYC, Intel Xeon)."]}